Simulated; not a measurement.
{"formula": "C8H7NO3S", "space_group": "P2_1/m", "property": "electric field gradients and quadrupole couplings", "method": {"name": "r²SCAN+rVV10", "program": "dft", "known_error": "In our tests on 74 crystals, 83 quadrupole couplings of various elements lay typically 10% from the measured ones, and within 25% four times in five, though small ones can be far off."}, "notes": ["The gradients are for atoms at rest. Vzz is the tensor's principal value of largest size. A coupling is the size of eQVzz/h, for the isotope's tabulated quadrupole moment Q (Stone, IAEA, INDC(NDS)-0833, 2021). A site's number counts its element's sites in the structure's order.", "Our tests had no ²H, and no ¹⁴N in a molecule. Where water or a CH₃, NH₃ or NH₄ group turns, a measured coupling is an average, and can be far smaller.", "The remaining notes are on the crystal's structure and ground state.", "In a crystal of molecules, the gap in r²SCAN+rVV10 was typically 35 to 45% narrower than by G₀W₀ in our tests."], "caution": "Some of these results are doubtful; see the notes after them.", "values": {"sites": {"C1": {"Vzz_1e21_V_per_m2": 2.06, "asymmetry": 0.51}, "C2": {"Vzz_1e21_V_per_m2": 3.3, "asymmetry": 0.18}, "C3": {"Vzz_1e21_V_per_m2": -2.36, "asymmetry": 0.1}, "C4": {"Vzz_1e21_V_per_m2": 3.22, "asymmetry": 0.05}, "C5": {"Vzz_1e21_V_per_m2": 3.4, "asymmetry": 0.39}, "C6": {"Vzz_1e21_V_per_m2": 3.55, "asymmetry": 0.08}, "C7": {"Vzz_1e21_V_per_m2": 3.83, "asymmetry": 0.04}, "C8": {"Vzz_1e21_V_per_m2": 3.14, "asymmetry": 0.81}, "H1": {"Vzz_1e21_V_per_m2": 2.83, "asymmetry": 0.06, "isotope": "2H", "quadrupole_coupling_size_MHz": 0.195, "highest_NQR_line_MHz": 0.149}, "H2": {"Vzz_1e21_V_per_m2": 2.7, "asymmetry": 0.06, "isotope": "2H", "quadrupole_coupling_size_MHz": 0.187, "highest_NQR_line_MHz": 0.143}, "H3": {"Vzz_1e21_V_per_m2": 2.94, "asymmetry": 0.06, "isotope": "2H", "quadrupole_coupling_size_MHz": 0.203, "highest_NQR_line_MHz": 0.155}, "H4": {"Vzz_1e21_V_per_m2": 2.71, "asymmetry": 0.08, "isotope": "2H", "quadrupole_coupling_size_MHz": 0.187, "highest_NQR_line_MHz": 0.144}, "H5": {"Vzz_1e21_V_per_m2": 2.81, "asymmetry": 0.06, "isotope": "2H", "quadrupole_coupling_size_MHz": 0.194, "highest_NQR_line_MHz": 0.149}, "H6": {"Vzz_1e21_V_per_m2": 2.71, "asymmetry": 0.07, "isotope": "2H", "quadrupole_coupling_size_MHz": 0.187, "highest_NQR_line_MHz": 0.144}, "O1": {"Vzz_1e21_V_per_m2": -14.6, "asymmetry": 0.1, "isotope": "17O", "quadrupole_coupling_size_MHz": 9.07, "highest_NQR_line_MHz": 2.71}, "O2": {"Vzz_1e21_V_per_m2": 11.9, "asymmetry": 0.15, "isotope": "17O", "quadrupole_coupling_size_MHz": 7.36, "highest_NQR_line_MHz": 2.2}, "N": {"Vzz_1e21_V_per_m2": -9.57, "asymmetry": 0.17, "Vzz_axis": "along b", "isotope": "14N", "quadrupole_coupling_size_MHz": 4.73, "highest_NQR_line_MHz": 3.75}, "S": {"Vzz_1e21_V_per_m2": 5.71, "asymmetry": 0.24, "isotope": "33S", "quadrupole_coupling_size_MHz": 9.57, "highest_NQR_line_MHz": 4.83}}}, "structure": {"cell": {"a": 7.299, "b": 6.563, "c": 8.666, "beta": 103.14}, "sites": [["C", "2e", 0.0682, 0.25, 0.0297], ["C", "2e", 0.0652, 0.25, 0.1891], ["C", "2e", 0.2392, 0.25, 0.984], ["C", "2e", 0.2369, 0.25, 0.2996], ["C", "2e", 0.4108, 0.25, 0.0912], ["C", "2e", 0.4061, 0.25, 0.2512], ["C", "2e", 0.8399, 0.25, 0.5989], ["C", "2e", 0.9028, 0.25, 0.8947], ["H", "2e", 0.2398, 0.25, 0.4253], ["H", "2e", 0.5425, 0.25, 0.0536], ["H", "2e", 0.538, 0.25, 0.3384], ["H", "2e", 0.6971, 0.25, 0.6176], ["H", "2e", 0.932, 0.25, 0.2244], ["H", "4f", 0.139, 0.614, 0.4673], ["O", "2e", 0.738, 0.25, 0.9001], ["O", "4f", 0.2549, 0.0632, 0.7135], ["N", "2e", 0.9644, 0.25, 0.755], ["S", "2e", 0.1985, 0.25, 0.7765]], "relaxed_in": "r²SCAN+rVV10", "starting_structure": "a measured one from the Crystallography Open Database"}, "ground_state": {"method": "r²SCAN+rVV10", "program": "dft", "energy_above_hull_meV_per_atom": 262, "magnetic_order": "none"}, "notes_on_the_results": {"notes": ["By Löwdin's projections, N's p orbital along the axis of Vzz holds 1.64 electrons, and the two across it 1.21 each on average. These counts move charge from anions to cations, so they compare only between sites with like neighbours, and to about 0.03 electron. In our tests such counts followed large changes of a gradient, but not always those of about 10%.", "Where the asymmetry is near 1, Vzz's sign and axis say little.", "The remaining notes are on the crystal's structure and ground state.", "Its volume ends 6% smaller than in the measured structure from which it began. The calculation leaves out thermal and zero-point expansion."]}, "run_times": {"this_property": ["r²SCAN+rVV10 single point with electric field gradients (40 atoms, 96 k-points): 8 s on 16 vCPUs (AMD EPYC).", "r²SCAN+rVV10 single point (40 atoms, 96 k-points): 20 s on 16 vCPUs (AMD EPYC).", "Together these used 7.5 vCPU-minutes."]}}